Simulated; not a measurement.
{"material": "amorphous Hf₀.₆Ta₀.₄O₂.₂ on InP", "family": "amorphous insulators on silicon, germanium and other cubic channels", "design": {"channel": "InP", "host": "Hf", "guest": "Ta", "share": 0.4, "nitrogen": 0}, "what": "one periodic stack of amorphous Hf₀.₆Ta₀.₄O₂.₂ and InP(001), with two interfaces", "formula": "Hf27In48Ta18O111P40", "method": "A stack is periodic, with two abrupt interfaces on InP(001), and has no native oxide, interlayer, hydrogen or fixed charge. Both of the channel's faces end in In. The insulator has just enough extra anions to take the electrons of the faces' cut bonds. The insulator was melted and quenched between the faces by the learned potential PET-MAD, with every mass set to 25 u, under restraints that keep the channel whole, its back bonds free of anions, the anions apart and the film unpolarised. Then r²SCAN relaxed it for up to about eight steps at one k-point, with the channel's inner planes held, and lined up the two sides by the potentials at their atoms. The insulator's edges are medians over 6 cells of the glass alone, which PET-MAD quenched and r²SCAN relaxed. They are from PBE0 with 1/ε∞ of exact exchange, in one snapshot of PET-MAD's zero-point and 300 K vibrations. The channel's edges are HSE06's at r²SCAN's lattice, with the valence edge raised as spin–orbit coupling raises r²SCAN's. The code is our DFT code, but for the channel's lattice and spin–orbit shift and the glass's ε∞, which are VASP's.", "check_against_measurements": {"summary": "This method failed its check, against internal photoemission from one group on 12 channels and photoemission from seven groups on silicon. Between channels, a change in the insulator's conduction edge over the channel's valence edge was 0.68 eV off (root mean square), where 0.5 was allowed and predicting no change gives 0.70. A change of insulator was 0.69 eV off for electrons, against 0.64, and 0.87 for holes, against 0.92. Without silica, both were about twice as far off as predicting no change. Against internal photoemission, the conduction edges of insulators other than silica lay 0.5 eV too low on silicon, on average, and 0.5 eV too high on germanium. Barriers for holes were 0.7 eV too high on average, and Al₂O₃'s and HfO₂'s on silicon 0.9 to 2.3 eV too high. Nine of the alloy channels weren't compared, SiGe among them. The channel's gap, which the barrier for electrons subtracts, is unchecked, as are the density, the permittivity and the bonds.", "properties": {}}, "caveats": ["The potential feels no long-range field, and it sets where the ions near the interface end up, and so the interface's dipole. Melting eight pairs again in r²SCAN moved their mean barriers by up to 0.7 eV, and the standard errors leave that out.", "A stack has a gap if r²SCAN gives it over 0.3 eV at its one k-point. The others are averaged in, and the mean is unsound if they are the majority.", "By our own rule, a cell is partly crystallised if its cations' strongest Bragg peak is over half a perfect crystal's. Glassy ones have 0.15 to 0.4 of it, and some lie between.", "The hybrid's gaps of these glasses can miss those of real films by about 2 eV either way. Silica's is 9.9 eV against a measured 8.9 (Afanas'ev and Stesmans, 2000)."], "this_stack": {"electron_barrier_ev": 2.65, "hole_barrier_ev": 1.931, "r2scan_gap_at_one_k_point_ev": 1.839}, "mean_of_all_stacks": {"electron_barrier_ev": 2.285, "hole_barrier_ev": 2.296, "percent_with_a_gap": 100.0}, "partly_crystallised": false, "strongest_bragg_peak_of_the_cations": 0.213, "mean_atom_of_the_channel_faces": {"bonds_to_insulator_anions": 2.5, "bonds_to_insulator_cations": 0.0, "bonds_along_the_face": 0.0, "share_with_under_four_bonds": 0.0}, "largest_force_left_ev_angstrom": 0.085, "quench_ps": 13.8, "structure_from_learned_potential": {"lattice_angstrom": [[11.81, 0.0, 0.0], [0.0, 11.81, 0.0], [0.0, 0.0, 33.35]], "sites_fractional": [["In", 0.989, 0.0113, 0.4428], ["In", 0.2225, 0.2304, 0.4393], ["In", 0.0174, 0.4923, 0.4365], ["In", 0.2372, 0.728, 0.4464], ["In", 0.4768, 0.9454, 0.4408], ["In", 0.7741, 0.2825, 0.4565], ["In", 0.5007, 0.4879, 0.4296], ["In", 0.7449, 0.7222, 0.4459], ["P", 0.1282, 0.3636, 0.3904], ["P", 0.3721, 0.1095, 0.4038], ["P", 0.1193, 0.8711, 0.4042], ["P", 0.365, 0.6201, 0.3946], ["P", 0.6381, 0.3605, 0.3976], ["P", 0.8578, 0.1305, 0.4007], ["P", 0.6337, 0.8605, 0.399], ["P", 0.8777, 0.6157, 0.3985], ["In", 0.9885, 0.2402, 0.3535], ["In", 0.244, 0.9941, 0.3554], ["In", 0.9982, 0.7495, 0.3553], ["In", 0.2478, 0.4965, 0.3508], ["In", 0.4965, 0.2418, 0.3558], ["In", 0.7469, 0.9986, 0.3551], ["In", 0.4985, 0.7454, 0.3541], ["In", 0.7492, 0.4968, 0.3531], ["P", 0.125, 0.125, 0.3099], ["P", 0.375, 0.375, 0.3099], ["P", 0.125, 0.625, 0.3099], ["P", 0.375, 0.875, 0.3099], ["P", 0.625, 0.125, 0.3099], ["P", 0.875, 0.375, 0.3099], ["P", 0.625, 0.625, 0.3099], ["P", 0.875, 0.875, 0.3099], ["In", 0.0, 0.0, 0.2656], ["In", 0.25, 0.25, 0.2656], ["In", 0.0, 0.5, 0.2656], ["In", 0.25, 0.75, 0.2656], ["In", 0.5, 0.0, 0.2656], ["In", 0.75, 0.25, 0.2656], ["In", 0.5, 0.5, 0.2656], ["In", 0.75, 0.75, 0.2656], ["P", 0.125, 0.375, 0.2213], ["P", 0.375, 0.125, 0.2213], ["P", 0.125, 0.875, 0.2213], ["P", 0.375, 0.625, 0.2213], ["P", 0.625, 0.375, 0.2213], ["P", 0.875, 0.125, 0.2213], ["P", 0.625, 0.875, 0.2213], ["P", 0.875, 0.625, 0.2213], ["In", 0.0, 0.25, 0.1771], ["In", 0.25, 0.0, 0.1771], ["In", 0.0, 0.75, 0.1771], ["In", 0.25, 0.5, 0.1771], ["In", 0.5, 0.25, 0.1771], ["In", 0.75, 0.0, 0.1771], ["In", 0.5, 0.75, 0.1771], ["In", 0.75, 0.5, 0.1771], ["P", 0.125, 0.125, 0.1328], ["P", 0.375, 0.375, 0.1328], ["P", 0.125, 0.625, 0.1328], ["P", 0.375, 0.875, 0.1328], ["P", 0.625, 0.125, 0.1328], ["P", 0.875, 0.375, 0.1328], ["P", 0.625, 0.625, 0.1328], ["P", 0.875, 0.875, 0.1328], ["In", 0.9988, 0.0034, 0.0879], ["In", 0.2478, 0.2541, 0.0872], ["In", 0.0048, 0.497, 0.0885], ["In", 0.2478, 0.7481, 0.0884], ["In", 0.5051, 0.9968, 0.091], ["In", 0.7462, 0.2528, 0.0873], ["In", 0.5015, 0.4954, 0.0867], ["In", 0.747, 0.7527, 0.0891], ["P", 0.1376, 0.3903, 0.0414], ["P", 0.3852, 0.1243, 0.0504], ["P", 0.1202, 0.8712, 0.0427], ["P", 0.377, 0.6282, 0.0428], ["P", 0.615, 0.3597, 0.0369], ["P", 0.8745, 0.1313, 0.042], ["P", 0.6308, 0.8849, 0.0455], ["P", 0.8679, 0.6178, 0.0486], ["In", 0.9918, 0.2761, 0.0038], ["In", 0.2696, 0.9906, 0.0089], ["In", 0.9712, 0.7585, 0.0052], ["In", 0.2991, 0.4971, 0.9886], ["In", 0.4997, 0.2072, 0.9919], ["In", 0.7529, 0.0054, 0.9959], ["In", 0.5001, 0.7626, 0.0029], ["In", 0.7284, 0.5096, 0.0021], ["O", 0.5354, 0.5343, 0.5221], ["O", 0.8924, 0.268, 0.7163], ["Hf", 0.1079, 0.2166, 0.6162], ["O", 0.4168, 0.7552, 0.7363], ["O", 0.5843, 0.3693, 0.5793], ["Hf", 0.8835, 0.105, 0.8145], ["Ta", 0.7724, 0.3316, 0.7465], ["Hf", 0.3021, 0.5196, 0.5982], ["O", 0.4998, 0.536, 0.8623], ["O", 0.6724, 0.9234, 0.9121], ["O", 0.6042, 0.0789, 0.9632], ["Ta", 0.5855, 0.3867, 0.8857], ["Hf", 0.8413, 0.6534, 0.6155], ["Hf", 0.6011, 0.1909, 0.5885], ["Hf", 0.9453, 0.8079, 0.5269], ["O", 0.9285, 0.5844, 0.5662], ["O", 0.4377, 0.0851, 0.6938], ["Ta", 0.4887, 0.6719, 0.502], ["O", 0.9757, 0.7245, 0.7447], ["O", 0.0893, 0.142, 0.4675], ["Hf", 0.2874, 0.4592, 0.7858], ["O", 0.2517, 0.6142, 0.8059], ["Ta", 0.9528, 0.5267, 0.9397], ["O", 0.046, 0.2418, 0.9442], ["O", 0.5346, 0.6805, 0.802], ["O", 0.1822, 0.1306, 0.986], ["Ta", 0.5099, 0.3632, 0.5252], ["Hf", 0.2305, 0.7975, 0.651], ["O", 0.5715, 0.7727, 0.5305], ["O", 0.1906, 0.374, 0.8304], ["Hf", 0.53, 0.9359, 0.5409], ["O", 0.7552, 0.0147, 0.8485], ["O", 0.6571, 0.4041, 0.837], ["O", 0.1563, 0.8793, 0.5981], ["O", 0.6083, 0.1816, 0.6464], ["O", 0.3981, 0.7964, 0.4662], ["Ta", 0.5844, 0.4975, 0.6224], ["Ta", 0.1856, 0.1989, 0.7854], ["Ta", 0.4651, 0.8168, 0.7883], ["O", 0.398, 0.7628, 0.6624], ["O", 0.8058, 0.2396, 0.7907], ["Ta", 0.9974, 0.9232, 0.6185], ["O", 0.5468, 0.0119, 0.491], ["Ta", 0.506, 0.6291, 0.9089], ["O", 0.3544, 0.4151, 0.5517], ["O", 0.6346, 0.2713, 0.7316], ["O", 0.9821, 0.3836, 0.5402], ["O", 0.5372, 0.7837, 0.9404], ["Hf", 0.8497, 0.8189, 0.7635], ["O", 0.5687, 0.8835, 0.8294], ["O", 0.1671, 0.3358, 0.4897], ["O", 0.6362, 0.3335, 0.4929], ["Hf", 0.4249, 0.6165, 0.6988], ["O", 0.0449, 0.9555, 0.9323], ["Hf", 0.8332, 0.0482, 0.5383], ["O", 0.8284, 0.6116, 0.9306], ["O", 0.0383, 0.0695, 0.6343], ["O", 0.3888, 0.7235, 0.8817], ["O", 0.3569, 0.3277, 0.9844], ["O", 0.5399, 0.3897, 0.66], ["O", 0.9824, 0.5511, 0.6382], ["O", 0.2021, 0.1062, 0.7418], ["Hf", 0.2715, 0.1191, 0.6851], ["O", 0.2529, 0.6857, 0.6013], ["O", 0.4006, 0.4093, 0.4762], ["O", 0.1597, 0.5228, 0.5553], ["O", 0.7018, 0.7631, 0.6102], ["O", 0.3683, 0.8883, 0.5483], ["O", 0.842, 0.6718, 0.676], ["O", 0.3603, 0.9832, 0.892], ["Ta", 0.2432, 0.2432, 0.9536], ["Hf", 0.227, 0.408, 0.6889], ["O", 0.9676, 0.3376, 0.618], ["O", 0.8349, 0.9532, 0.6335], ["O", 0.2566, 0.1541, 0.6275], ["O", 0.6069, 0.5015, 0.9264], ["O", 0.8084, 0.4523, 0.6987], ["Hf", 0.7078, 0.5939, 0.713], ["O", 0.2042, 0.3347, 0.7543], ["Hf", 0.4888, 0.96, 0.928], ["O", 0.8329, 0.8454, 0.9783], ["O", 0.5982, 0.9098, 0.6658], ["O", 0.6735, 0.274, 0.9112], ["O", 0.3224, 0.8267, 0.8143], ["O", 0.3276, 0.6462, 0.5184], ["O", 0.8068, 0.7901, 0.8194], ["Ta", 0.2624, 0.7103, 0.8495], ["O", 0.2296, 0.5583, 0.88], ["O", 0.929, 0.7859, 0.588], ["O", 0.835, 0.0808, 0.9436], ["O", 0.5036, 0.9379, 0.7538], ["O", 0.281, 0.9424, 0.6801], ["O", 0.4411, 0.416, 0.7937], ["O", 0.7193, 0.7424, 0.7403], ["Hf", 0.2387, 0.7894, 0.5534], ["O", 0.7278, 0.4827, 0.7666], ["O", 0.8976, 0.9425, 0.4904], ["O", 0.4005, 0.582, 0.9461], ["O", 0.5468, 0.5548, 0.7369], ["Hf", 0.0187, 0.6562, 0.6928], ["O", 0.0391, 0.8177, 0.6604], ["O", 0.186, 0.6783, 0.6876], ["O", 0.2248, 0.2455, 0.895], ["O", 0.8438, 0.7156, 0.4951], ["Ta", 0.0243, 0.4737, 0.5849], ["O", 0.3773, 0.1531, 0.9417], ["O", 0.0765, 0.1922, 0.5553], ["O", 0.8643, 0.815, 0.8959], ["O", 0.753, 0.1617, 0.5716], ["O", 0.8746, 0.9831, 0.7733], ["Hf", 0.5729, 0.5153, 0.7989], ["O", 0.3026, 0.156, 0.8205], ["O", 0.5821, 0.6403, 0.4553], ["Hf", 0.3793, 0.1478, 0.8757], ["Hf", 0.9582, 0.379, 0.6774], ["Hf", 0.5186, 0.2428, 0.6895], ["Hf", 0.2541, 0.4767, 0.5055], ["O", 0.0151, 0.4589, 0.892], ["Hf", 0.9736, 0.1167, 0.9144], ["Ta", 0.0074, 0.8724, 0.8879], ["O", 0.3095, 0.5151, 0.73], ["O", 0.8939, 0.4216, 0.9765], ["Ta", 0.7029, 0.8566, 0.8552], ["O", 0.4679, 0.5704, 0.5965], ["O", 0.0424, 0.1697, 0.805], ["Ta", 0.0214, 0.2575, 0.5079], ["O", 0.5608, 0.015, 0.5937], ["O", 0.9343, 0.3582, 0.4635], ["O", 0.8748, 0.1791, 0.5002], ["O", 0.3457, 0.281, 0.6922], ["O", 0.3386, 0.5108, 0.6574], ["O", 0.7363, 0.5233, 0.6102], ["O", 0.868, 0.1789, 0.8747], ["Ta", 0.6875, 0.9136, 0.6193], ["O", 0.1101, 0.7901, 0.5139], ["O", 0.9653, 0.9746, 0.5621], ["O", 0.4888, 0.2108, 0.5414], ["O", 0.5885, 0.6089, 0.6674], ["O", 0.4488, 0.3082, 0.8808], ["O", 0.0671, 0.4846, 0.7051], ["O", 0.7177, 0.933, 0.5547], ["O", 0.1772, 0.4095, 0.6205], ["O", 0.1115, 0.2714, 0.6773], ["O", 0.4007, 0.914, 0.9785], ["O", 0.1964, 0.4117, 0.944], ["Hf", 0.708, 0.1113, 0.9004], ["Ta", 0.17, 0.4172, 0.8845], ["O", 0.0435, 0.635, 0.9633], ["Hf", 0.7281, 0.759, 0.9398], ["O", 0.16, 0.5719, 0.4642], ["O", 0.5423, 0.0924, 0.8848], ["O", 0.6561, 0.7159, 0.8838], ["Hf", 0.4531, 0.9052, 0.6971], ["O", 0.6588, 0.6618, 0.9838], ["O", 0.9929, 0.0025, 0.8583], ["O", 0.1208, 0.7732, 0.8676]]}, "structure_after_r2scan": {"lattice_angstrom": [[11.81, 0.0, 0.0], [0.0, 11.81, 0.0], [0.0, 0.0, 33.35]], "sites_fractional": [["In", 0.9911, 0.0203, 0.4424], ["In", 0.2237, 0.2382, 0.4399], ["In", 0.0173, 0.4994, 0.4362], ["In", 0.2345, 0.7394, 0.4516], ["In", 0.4797, 0.9583, 0.4406], ["In", 0.7738, 0.2936, 0.457], ["In", 0.4976, 0.4939, 0.4287], ["In", 0.7461, 0.7301, 0.446], ["P", 0.1292, 0.3692, 0.3907], ["P", 0.3716, 0.1169, 0.4035], ["P", 0.1197, 0.8759, 0.405], ["P", 0.3604, 0.629, 0.3964], ["P", 0.6372, 0.3652, 0.398], ["P", 0.8571, 0.1381, 0.4013], ["P", 0.6346, 0.8669, 0.3993], ["P", 0.8763, 0.6208, 0.3984], ["In", 0.991, 0.243, 0.3539], ["In", 0.2453, 0.996, 0.3558], ["In", 0.0006, 0.7522, 0.3556], ["In", 0.2514, 0.5007, 0.3513], ["In", 0.4986, 0.2447, 0.3556], ["In", 0.7505, 0.0022, 0.3554], ["In", 0.4999, 0.7475, 0.3552], ["In", 0.7505, 0.4989, 0.3531], ["P", 0.125, 0.125, 0.3099], ["P", 0.375, 0.375, 0.3099], ["P", 0.125, 0.625, 0.3099], ["P", 0.375, 0.875, 0.3099], ["P", 0.625, 0.125, 0.3099], ["P", 0.875, 0.375, 0.3099], ["P", 0.625, 0.625, 0.3099], ["P", 0.875, 0.875, 0.3099], ["In", 0.0, 0.0, 0.2656], ["In", 0.25, 0.25, 0.2656], ["In", 0.0, 0.5, 0.2656], ["In", 0.25, 0.75, 0.2656], ["In", 0.5, 0.0, 0.2656], ["In", 0.75, 0.25, 0.2656], ["In", 0.5, 0.5, 0.2656], ["In", 0.75, 0.75, 0.2656], ["P", 0.125, 0.375, 0.2213], ["P", 0.375, 0.125, 0.2213], ["P", 0.125, 0.875, 0.2213], ["P", 0.375, 0.625, 0.2213], ["P", 0.625, 0.375, 0.2213], ["P", 0.875, 0.125, 0.2213], ["P", 0.625, 0.875, 0.2213], ["P", 0.875, 0.625, 0.2213], ["In", 0.0, 0.25, 0.1771], ["In", 0.25, 0.0, 0.1771], ["In", 0.0, 0.75, 0.1771], ["In", 0.25, 0.5, 0.1771], ["In", 0.5, 0.25, 0.1771], ["In", 0.75, 0.0, 0.1771], ["In", 0.5, 0.75, 0.1771], ["In", 0.75, 0.5, 0.1771], ["P", 0.125, 0.125, 0.1328], ["P", 0.375, 0.375, 0.1328], ["P", 0.125, 0.625, 0.1328], ["P", 0.375, 0.875, 0.1328], ["P", 0.625, 0.125, 0.1328], ["P", 0.875, 0.375, 0.1328], ["P", 0.625, 0.625, 0.1328], ["P", 0.875, 0.875, 0.1328], ["In", 0.9977, 0.0047, 0.0885], ["In", 0.2451, 0.2577, 0.0876], ["In", 0.9969, 0.5028, 0.0873], ["In", 0.2471, 0.7496, 0.0892], ["In", 0.5066, 0.9952, 0.0912], ["In", 0.7462, 0.2552, 0.0871], ["In", 0.5021, 0.4969, 0.0863], ["In", 0.7481, 0.7504, 0.0882], ["P", 0.138, 0.3979, 0.0424], ["P", 0.3857, 0.1271, 0.0527], ["P", 0.1197, 0.8731, 0.044], ["P", 0.3789, 0.6354, 0.0435], ["P", 0.618, 0.3653, 0.0363], ["P", 0.8788, 0.1368, 0.0426], ["P", 0.634, 0.8868, 0.0447], ["P", 0.8531, 0.6109, 0.0441], ["In", 0.9973, 0.2801, 0.0037], ["In", 0.2665, 0.9975, 0.0114], ["In", 0.9723, 0.7552, 0.0084], ["In", 0.2987, 0.5029, 0.9908], ["In", 0.5011, 0.2128, 0.9952], ["In", 0.756, 0.0143, 0.997], ["In", 0.4936, 0.7758, 0.0023], ["In", 0.7152, 0.5026, 0.9876], ["O", 0.5324, 0.5499, 0.5234], ["O", 0.8992, 0.2823, 0.718], ["Hf", 0.1096, 0.2296, 0.6166], ["O", 0.4231, 0.7638, 0.7376], ["O", 0.5827, 0.381, 0.5805], ["Hf", 0.8877, 0.1144, 0.8151], ["Ta", 0.7764, 0.3424, 0.7476], ["Hf", 0.302, 0.5301, 0.5994], ["O", 0.5267, 0.5437, 0.868], ["O", 0.6808, 0.9328, 0.9132], ["O", 0.6057, 0.0855, 0.9651], ["Ta", 0.5901, 0.3885, 0.8842], ["Hf", 0.8429, 0.6661, 0.6156], ["Hf", 0.5986, 0.201, 0.5875], ["Hf", 0.95, 0.8195, 0.5259], ["O", 0.9235, 0.5907, 0.5666], ["O", 0.4411, 0.0958, 0.6947], ["Ta", 0.491, 0.6844, 0.4992], ["O", 0.9769, 0.7371, 0.7447], ["O", 0.0911, 0.1497, 0.4682], ["Hf", 0.284, 0.4748, 0.7876], ["O", 0.2504, 0.6283, 0.8086], ["Ta", 0.9619, 0.5333, 0.9416], ["O", 0.0532, 0.246, 0.9441], ["O", 0.5385, 0.6872, 0.8041], ["O", 0.1845, 0.1425, 0.9898], ["Ta", 0.5094, 0.378, 0.5252], ["Hf", 0.2349, 0.8098, 0.6514], ["O", 0.5847, 0.7833, 0.5243], ["O", 0.1912, 0.3777, 0.831], ["Hf", 0.5394, 0.9416, 0.5397], ["O", 0.7604, 0.0226, 0.8492], ["O", 0.6542, 0.397, 0.8339], ["O", 0.1604, 0.8912, 0.5977], ["O", 0.6046, 0.1944, 0.6454], ["O", 0.401, 0.8103, 0.4652], ["Ta", 0.5853, 0.5074, 0.623], ["Ta", 0.1886, 0.2126, 0.787], ["Ta", 0.472, 0.8248, 0.7894], ["O", 0.4009, 0.7748, 0.6639], ["O", 0.811, 0.2489, 0.7914], ["Ta", 0.0007, 0.935, 0.6179], ["O", 0.551, 0.0242, 0.4912], ["Ta", 0.5256, 0.6348, 0.9167], ["O", 0.3537, 0.4296, 0.5524], ["O", 0.6397, 0.2806, 0.7317], ["O", 0.9911, 0.3959, 0.5396], ["O", 0.5357, 0.8022, 0.9402], ["Hf", 0.851, 0.8296, 0.7638], ["O", 0.578, 0.8902, 0.83], ["O", 0.1698, 0.3437, 0.4903], ["O", 0.6371, 0.3496, 0.4936], ["Hf", 0.427, 0.6261, 0.6998], ["O", 0.0496, 0.964, 0.9343], ["Hf", 0.8356, 0.0588, 0.5385], ["O", 0.8379, 0.6229, 0.9352], ["O", 0.0409, 0.0806, 0.6346], ["O", 0.405, 0.7184, 0.8853], ["O", 0.3576, 0.333, 0.9872], ["O", 0.5402, 0.4029, 0.6619], ["O", 0.9887, 0.568, 0.6379], ["O", 0.2063, 0.1212, 0.7429], ["Hf", 0.2753, 0.1295, 0.6862], ["O", 0.2595, 0.6983, 0.6018], ["O", 0.4005, 0.4204, 0.4771], ["O", 0.1611, 0.5412, 0.5562], ["O", 0.7027, 0.7768, 0.6109], ["O", 0.3786, 0.8891, 0.5486], ["O", 0.8434, 0.6812, 0.6764], ["O", 0.3592, 0.9921, 0.8934], ["Ta", 0.2475, 0.2492, 0.9554], ["Hf", 0.2285, 0.418, 0.6914], ["O", 0.9676, 0.3515, 0.6184], ["O", 0.8383, 0.9646, 0.6334], ["O", 0.2575, 0.1668, 0.6288], ["O", 0.6233, 0.4912, 0.9304], ["O", 0.8071, 0.4612, 0.6983], ["Hf", 0.7101, 0.6042, 0.7131], ["O", 0.2044, 0.3485, 0.7551], ["Hf", 0.4886, 0.9729, 0.9297], ["O", 0.8377, 0.8508, 0.9815], ["O", 0.6013, 0.9242, 0.6667], ["O", 0.6807, 0.2796, 0.9109], ["O", 0.3351, 0.8338, 0.8184], ["O", 0.3256, 0.6597, 0.5147], ["O", 0.8145, 0.7977, 0.8201], ["Ta", 0.2773, 0.7165, 0.8538], ["O", 0.2463, 0.5581, 0.8812], ["O", 0.9333, 0.7954, 0.587], ["O", 0.8389, 0.0883, 0.9444], ["O", 0.5063, 0.9488, 0.7553], ["O", 0.284, 0.9538, 0.6812], ["O", 0.437, 0.4358, 0.798], ["O", 0.7194, 0.7528, 0.7412], ["Hf", 0.2433, 0.7997, 0.5538], ["O", 0.7339, 0.4946, 0.7674], ["O", 0.899, 0.954, 0.4905], ["O", 0.4143, 0.5824, 0.9504], ["O", 0.5489, 0.5618, 0.7382], ["Hf", 0.0225, 0.6705, 0.6929], ["O", 0.0412, 0.8283, 0.6597], ["O", 0.1899, 0.6943, 0.6892], ["O", 0.2318, 0.2529, 0.8963], ["O", 0.8506, 0.7268, 0.4941], ["Ta", 0.0256, 0.4856, 0.585], ["O", 0.3807, 0.1579, 0.9437], ["O", 0.0723, 0.2007, 0.5562], ["O", 0.8747, 0.8235, 0.8976], ["O", 0.7508, 0.1706, 0.5713], ["O", 0.8749, 0.9934, 0.7741], ["Hf", 0.5775, 0.5234, 0.7994], ["O", 0.3056, 0.1649, 0.8213], ["O", 0.5825, 0.6442, 0.4535], ["Hf", 0.3808, 0.1543, 0.8761], ["Hf", 0.9595, 0.3925, 0.678], ["Hf", 0.5216, 0.2543, 0.6901], ["Hf", 0.2523, 0.4877, 0.506], ["O", 0.0241, 0.4727, 0.8927], ["Hf", 0.9774, 0.1223, 0.9149], ["Ta", 0.0188, 0.8795, 0.8898], ["O", 0.3114, 0.527, 0.7319], ["O", 0.8986, 0.4222, 0.975], ["Ta", 0.7111, 0.8639, 0.856], ["O", 0.4678, 0.5819, 0.5986], ["O", 0.0464, 0.1775, 0.8062], ["Ta", 0.0232, 0.2665, 0.508], ["O", 0.5628, 0.0243, 0.5927], ["O", 0.9346, 0.367, 0.4643], ["O", 0.8754, 0.19, 0.5007], ["O", 0.3484, 0.2918, 0.6936], ["O", 0.335, 0.5218, 0.659], ["O", 0.7365, 0.5372, 0.6112], ["O", 0.8731, 0.1858, 0.8752], ["Ta", 0.6894, 0.9273, 0.6198], ["O", 0.1167, 0.8022, 0.5125], ["O", 0.9685, 0.9853, 0.562], ["O", 0.4861, 0.2261, 0.541], ["O", 0.589, 0.6198, 0.6686], ["O", 0.4531, 0.3132, 0.8816], ["O", 0.0684, 0.499, 0.7055], ["O", 0.7222, 0.9419, 0.5548], ["O", 0.1778, 0.4165, 0.6192], ["O", 0.1109, 0.2858, 0.6778], ["O", 0.3966, 0.9233, 0.9797], ["O", 0.2002, 0.4171, 0.9452], ["Hf", 0.7125, 0.1173, 0.901], ["Ta", 0.1761, 0.4225, 0.8856], ["O", 0.0549, 0.6342, 0.9677], ["Hf", 0.7371, 0.7749, 0.9405], ["O", 0.1568, 0.5788, 0.4648], ["O", 0.5449, 0.0988, 0.8862], ["O", 0.669, 0.7245, 0.886], ["Hf", 0.4567, 0.9171, 0.6985], ["O", 0.641, 0.6621, 0.9731], ["O", 0.9995, 0.008, 0.8595], ["O", 0.1403, 0.7813, 0.8746]]}, "definitions": "The barrier for holes is the channel's valence edge less the insulator's, and that for electrons is the insulator's conduction edge less the channel's. By our own rule, the glass's valence edge passes over one filled level for every 20 anions, which in oxides usually puts it 0.2 to 0.7 eV under the highest, and with nitrogen can put it further. Its conduction edge passes over up to as many empty levels that are spread over fewer than ten atoms.", "run_times": ["r²SCAN and HSE06 on the channel's crystal in our DFT code (8 atoms): 28 s on 16 vCPUs (AMD EPYC).", "melt, quench and vibrations of the glass with PET-MAD, 6 runs (96 atoms): 2,324 to 2,488 s each on 4 vCPUs (AMD EPYC).", "r²SCAN relaxation of the glass in our DFT code, 6 runs (96 atoms): 133 to 468 s each on 16 vCPUs (AMD EPYC, Intel Xeon).", "levels of the glass in our DFT code, once with HSE06 and twice with dielectric-dependent PBE0, 6 runs (96 atoms): 323 to 641 s each on 16 vCPUs (AMD EPYC, Intel Xeon).", "melt and quench of the insulator on the channel with PET-MAD, 10 runs (244 atoms): 1,042 to 1,376 s each on 16 vCPUs (AMD EPYC).", "r²SCAN relaxation of the stack in our DFT code, 10 runs (244 atoms): 355 to 905 s each on 16 vCPUs (AMD EPYC, Intel Xeon)."]}